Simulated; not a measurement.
{"material": "Ni₃Ge on GaN(0001)", "family": "contacts to nitride semiconductors", "design": {"semiconductor": "GaN", "face": "(0001)", "contact": "Ni3Ge"}, "name": "Ni₃Ge on GaN(0001)", "semiconductor": "GaN", "semiconductor_face": "(0001)", "contact": "Ni3Ge", "contact_structure": "Cu₃Au type", "contact_space_group": "Pm-3m", "spin": "none, so any magnetic order is left out", "terminating_element": null, "segregated_element": null, "method": "Periodic cells of alternating semiconductor and contact, each with two interfaces and its own orientation of the contact, which takes the strain. The learned potential PET-MAD chose each cell's endings and arrangement. Our DFT code then relaxed all but the semiconductor's middle in r²SCAN (PAW, 480 eV). A barrier joins r²SCAN's Fermi level to the bulk's HSE06 band edges through the electrostatic potential in that middle, with spin–orbit coupling in the valence edge. It is the named face's, and the interface energy is the mean of that face's and the opposite one's. The interface energy is against the bulk semiconductor and the strained contact, whose strain energy is the learned potential's, at the chemical potentials given, which are in the middle of any range that is left free, and against the pure element for any added atoms. That with no reservoir has each cell at the potentials that favour it least, of those that the two crystals allow. A relaxation has settled once its forces are under 0.12 eV/Å and the next step promises under 0.03 eV, or once they are under 0.35 eV/Å and two steps have gained under 0.03 eV.", "check_against_measurements": {"summary": "This method failed its comparison with measurements on such contacts. Against published electron barriers of 13 contacts on GaN and AlN, it was 1.16 eV off (root mean square), though studies of n-type and p-type layers differ by more than that among themselves. Within one study, the difference between two contacts was 1.00 eV off, which is worse than the 0.42 eV of predicting none. AlGaN₂, BN, most compounds and interface energies are unchecked. That comparison came before the search was made to favour stoichiometric faces, and a rerun of most of its cases was still worse than predicting none. The calculated gaps of GaN and AlN are 3.15 and 5.61 eV, against a measured 3.43 (Liu et al., MRS Proceedings) and 6.02 (Physical Review B 82, 075208, 2010). So these values are this method's, and aren't known to be a real contact's.", "properties": {}}, "notes": ["with one cell, the barrier is that of the arrangement found, and another search could give a different one", "on this polar face the barrier is rough, as the potential's slope in the semiconductor's middle is followed in a straight line to the face", "every interface is clean and at 0 K; the search lets the outer 3 to 4 Å of each crystal mix, which for a reactive metal can take up most or all of the contact, as that may be only 11 Å thick", "the search is short and can miss the lowest arrangement, and the barriers have no image lowering or band bending", "the k-mesh is shifted to leave out the zone's centre, so states at a band's very edge aren't sampled; a negative barrier means that the Fermi level lies in the band, and its size is rough", "VASP supplied the band edges' small steps from the k-mesh to the true extrema, and the spin–orbit shift", "in choosing the cells, any more or less N than a stoichiometric face has was priced at whichever end of the semiconductor's range of chemical potentials favours it least", "the search could add or remove outer atoms, so the element that meets the contact needn't be the one that usually ends this face"], "electron_barrier_eV": 1.38, "hole_barrier_eV": 1.77, "hse06_band_gap_eV": 3.15, "interface_energy_J_per_m2": 1.87, "interface_energy_with_no_reservoir_J_per_m2": 1.96, "values_are": "means over the cells", "cells_without_a_result": 0, "barrier_standard_error_eV": 0.27, "barrier_standard_error_is": "from the 0.27 eV by which such a contact's cells usually scatter", "chemical_potentials_against_the_elements_eV": {"Ga": -0.65, "N": -0.65, "Ni": -0.16, "Ge": -0.49}, "cells": [{"contact_face": "(111)", "contact_strains_percent": [-2.5, -2.5], "area_angstrom2": 61.6, "formula": "Ga63Ge21N63Ni59", "electron_barrier_eV": 1.38, "hole_barrier_eV": 1.77, "interface_energy_J_per_m2": 1.87, "rough_electron_barrier_at_the_opposite_face_eV": 1.71, "k_mesh": [4, 4, 1], "largest_force_eV_per_angstrom": 0.086, "relaxation_settled": true, "thickest_mixed_layer_angstrom": 0.0, "contact_atoms": 80, "contact_atoms_over_3.6_angstrom_from_the_semiconductors": 60, "structure_from_the_learned_potential": {"lattice_angstrom": [[-1.594, 8.284, 0.0], [-6.377, -5.523, 0.0], [-2.49, -5.534, 38.084]], "species": ["Ni", "Ni", "Ni", "Ge", "Ge", "Ge", "Ni", "Ni", "Ni", "Ni", "Ni", "Ni", "Ge", "Ni", "Ni", "Ni", "Ge", "Ni", "Ge", "Ni", "N", "N", "N", "N", "N", "N", "N", "Ga", "Ga", "Ga", "Ga", "Ga", "Ga", "Ga", "N", "N", "N", "N", "N", "N", "N", "Ga", "Ga", "Ga", "Ga", "Ga", "Ga", "Ga", "N", "N", "N", "N", "N", "N", "N", "Ga", "Ga", "Ga", "Ga", "Ga", "Ga", "Ga", "N", "N", "N", "N", "N", "N", "N", "Ga", "Ga", "Ga", "Ga", "Ga", "Ga", "Ga", "N", "N", "N", "N", "N", "N", "N", "Ga", "Ga", "Ga", "Ga", "Ga", "Ga", "Ga", "N", "N", "N", "N", "N", "N", "N", "Ga", "Ga", "Ga", "Ga", "Ga", "Ga", "Ga", "N", "N", "N", "N", "N", "N", "N", "Ga", "Ga", "Ga", "Ga", "Ga", "Ga", "Ga", "N", "N", "N", "N", "N", "N", "N", "Ga", "Ga", "Ga", "Ga", "Ga", "Ga", "Ga", "N", "N", "N", "N", "N", "N", "N", "Ga", "Ga", "Ga", "Ga", "Ga", "Ga", "Ga", "Ni", "Ni", "Ni", "Ni", "Ni", "Ni", "Ge", "Ge", "Ge", "Ni", "Ni", "Ni", "Ni", "Ni", "Ni", "Ni", "Ni", "Ni", "Ge", "Ge", "Ge", "Ni", "Ni", "Ni", "Ge", "Ge", "Ge", "Ni", "Ni", "Ni", "Ni", "Ni", "Ni", "Ni", "Ni", "Ni", "Ge", "Ge", "Ge", "Ni", "Ni", "Ni", "Ni", "Ni", "Ni", "Ni", "Ni", "Ni", "Ge", "Ge", "Ge", "Ni", "Ni", "Ni", "Ni", "Ni", "Ni", "Ni", "Ni", "Ni"], "cartesian_positions_angstrom": [[-5.476, 3.788, -14.724], [-6.32, -4.987, -14.743], [-7.06, -0.893, -14.68], [-5.512, -2.695, -14.609], [-2.266, 6.433, -14.592], [-3.917, 1.835, -14.531], [-3.053, -2.237, -14.593], [-3.106, 4.143, -14.552], [-1.499, 2.358, -14.555], [-2.293, 0.072, -14.531], [-6.282, 1.445, -14.487], [-4.712, -0.445, -14.147], [-6.639, 3.251, -12.796], [-4.368, 3.213, -12.574], [-2.189, 7.693, -12.598], [-4.264, -2.824, -12.574], [-1.78, 3.513, -12.566], [-6.808, -0.016, -12.516], [-3.04, -0.69, -12.488], [-3.288, 5.469, -12.451], [-1.591, 2.816, -10.752], [-4.745, 2.771, -10.706], [-4.763, -2.763, -10.704], [-0.02, -0.024, -10.716], [-3.191, -0.043, -10.69], [-6.398, 0.004, -10.671], [-3.184, 5.527, -10.55], [-6.368, -3.68, -10.153], [-3.182, 1.836, -10.128], [-6.354, 1.841, -10.086], [-4.83, -0.939, -10.069], [-4.786, 4.597, -10.02], [-1.569, -0.928, -9.975], [-1.584, 4.643, -9.961], [-6.381, -3.678, -8.158], [-3.176, 1.832, -8.149], [-6.369, 1.846, -8.113], [-4.786, -0.917, -8.105], [-4.787, 4.6, -8.065], [-1.591, 4.597, -8.037], [-1.589, -0.913, -8.047], [-4.795, -2.761, -7.472], [-4.77, 2.754, -7.472], [-6.36, -5.505, -7.467], [-1.589, 2.742, -7.466], [-3.196, 0.006, -7.46], [-6.368, 0.012, -7.449], [-3.197, 5.52, -7.431], [-4.789, -2.76, -5.515], [-6.374, 0.003, -5.502], [-3.191, 0.003, -5.51], [-4.776, 2.757, -5.516], [0.007, 0.005, -5.513], [-1.593, 2.754, -5.514], [-3.189, 5.524, -5.489], [-6.375, -3.681, -4.866], [-1.592, 4.599, -4.87], [-4.781, -0.921, -4.868], [-6.372, 1.844, -4.868], [-1.591, -0.915, -4.87], [-3.187, 1.841, -4.866], [-4.787, 4.6, -4.871], [-6.377, -3.682, -2.917], [-1.594, 4.602, -2.917], [-4.783, -0.92, -2.917], [-6.377, 1.841, -2.917], [-1.594, -0.92, -2.917], [-3.188, 1.841, -2.917], [-4.783, 4.602, -2.917], [-4.783, -2.761, -2.277], [-6.377, 0.0, -2.277], [-3.188, 0.0, -2.277], [-4.783, 2.761, -2.277], [0.0, 0.0, -2.277], [-1.594, 2.761, -2.277], [-3.188, 5.522, -2.277], [-4.783, -2.761, -0.32], [-6.377, 0.0, -0.32], [-3.188, 0.0, -0.32], [-4.783, 2.761, -0.32], [0.0, 0.0, -0.32], [-1.594, 2.761, -0.32], [-3.188, 5.522, -0.32], [-6.377, -3.682, 0.32], [-1.594, 4.602, 0.32], [-4.783, -0.92, 0.32], [-6.377, 1.841, 0.32], [-1.594, -0.92, 0.32], [-3.188, 1.841, 0.32], [-4.783, 4.602, 0.32], [-6.377, -3.682, 2.277], [-1.594, 4.602, 2.277], [-4.783, -0.92, 2.277], [-6.377, 1.841, 2.277], [-1.594, -0.92, 2.277], [-3.188, 1.841, 2.277], [-4.783, 4.602, 2.277], [-4.783, -2.761, 2.917], [-6.377, 0.0, 2.917], [-3.188, 0.0, 2.917], [-4.783, 2.761, 2.917], [0.0, 0.0, 2.917], [-1.594, 2.761, 2.917], [-3.188, 5.522, 2.917], [-4.785, -2.765, 4.872], [-6.382, -0.0, 4.875], [-3.189, -0.004, 4.875], [-4.782, 2.763, 4.875], [-0.003, 0.001, 4.872], [-1.593, 2.761, 4.872], [-3.19, 5.522, 4.871], [-6.378, -3.682, 5.513], [-1.601, 4.6, 5.509], [-4.787, -0.924, 5.501], [-6.38, 1.845, 5.502], [-1.591, -0.925, 5.51], [-3.185, 1.84, 5.502], [-4.782, 4.607, 5.51], [-6.38, -3.683, 7.472], [-4.791, -0.928, 7.458], [-3.184, 1.838, 7.459], [-1.607, 4.598, 7.468], [-4.783, 4.611, 7.469], [-6.382, 1.848, 7.459], [-1.589, -0.93, 7.468], [-3.189, -0.01, 8.064], [-6.389, 0.002, 8.065], [-4.779, 2.767, 8.068], [-4.788, -2.768, 8.11], [-1.592, 2.762, 8.111], [-0.007, 0.003, 8.112], [-3.191, 5.521, 8.136], [-3.2, -0.026, 10.022], [-6.399, 0.015, 10.024], [-4.765, 2.763, 10.028], [-1.603, 2.755, 10.073], [-4.791, -2.758, 10.074], [0.0, -0.003, 10.076], [-3.194, 5.518, 10.108], [-4.82, -0.894, 10.652], [-3.199, 1.795, 10.656], [-6.343, 1.852, 10.66], [-1.608, -0.905, 10.778], [-4.803, 4.584, 10.782], [-1.578, 4.597, 10.782], [-6.384, -3.682, 10.809], [-3.468, 0.518, 12.973], [-5.845, 0.0, 12.968], [-5.107, 2.317, 12.972], [-6.671, -2.285, 13.026], [-1.078, 0.944, 13.032], [-5.078, -4.111, 13.036], [-2.697, 2.81, 13.157], [-7.479, 1.838, 13.16], [-4.244, -1.819, 13.158], [-1.89, 5.066, 13.142], [-1.863, -1.354, 13.146], [-4.288, 4.639, 13.147], [-4.528, -0.43, 15.143], [-6.132, 1.388, 15.144], [-3.756, 1.868, 15.144], [-1.351, 2.326, 15.172], [-6.138, -5.041, 15.177], [-5.337, -2.742, 15.171], [-6.918, -0.901, 15.163], [-2.15, 0.034, 15.171], [-5.346, 3.695, 15.168], [-2.942, -2.271, 15.224], [-2.144, 6.459, 15.226], [-2.952, 4.164, 15.223], [-4.802, 0.941, 17.25], [-6.4, -3.661, 17.266], [-3.21, 5.546, 17.279], [-2.412, 1.401, 17.25], [-3.214, -0.895, 17.266], [-0.817, -0.433, 17.273], [-4.018, -3.204, 17.26], [-6.4, 2.78, 17.249], [-4.011, 3.232, 17.254], [-7.186, 0.485, 17.259], [-1.611, 3.701, 17.262], [-5.601, -1.358, 17.24], [-7.459, 1.865, 19.35], [-2.673, 2.778, 19.32], [-4.276, -1.822, 19.329], [-5.069, 2.319, 19.327], [-5.861, 0.023, 19.32], [-3.471, 0.477, 19.333], [-6.662, -2.281, 19.338], [-1.081, 0.938, 19.358], [-5.078, -4.127, 19.347], [-1.874, -1.356, 19.345], [-4.276, 4.623, 19.308], [-1.874, 5.096, 19.325], [-2.138, 0.026, 21.441], [-5.353, 3.704, 21.37], [-6.914, -0.875, 21.376], [-6.151, -5.052, 21.496], [-2.16, 6.48, 21.464], [-6.124, 1.415, 21.42], [-2.937, 4.171, 21.344], [-3.727, 1.84, 21.39], [-1.35, 2.309, 21.428], [-4.557, -0.45, 21.399], [-5.353, -2.755, 21.439], [-2.953, -2.295, 21.376]]}, "structure_relaxed_in_r2scan": {"lattice_angstrom": [[-1.594, 8.284, 0.0], [-6.377, -5.523, 0.0], [-2.511, -5.551, 38.093]], "species": ["Ni", "Ni", "Ni", "Ge", "Ge", "Ge", "Ni", "Ni", "Ni", "Ni", "Ni", "Ni", "Ge", "Ni", "Ni", "Ni", "Ge", "Ni", "Ge", "Ni", "N", "N", "N", "N", "N", "N", "N", "Ga", "Ga", "Ga", "Ga", "Ga", "Ga", "Ga", "N", "N", "N", "N", "N", "N", "N", "Ga", "Ga", "Ga", "Ga", "Ga", "Ga", "Ga", "N", "N", "N", "N", "N", "N", "N", "Ga", "Ga", "Ga", "Ga", "Ga", "Ga", "Ga", "N", "N", "N", "N", "N", "N", "N", "Ga", "Ga", "Ga", "Ga", "Ga", "Ga", "Ga", "N", "N", "N", "N", "N", "N", "N", "Ga", "Ga", "Ga", "Ga", "Ga", "Ga", "Ga", "N", "N", "N", "N", "N", "N", "N", "Ga", "Ga", "Ga", "Ga", "Ga", "Ga", "Ga", "N", "N", "N", "N", "N", "N", "N", "Ga", "Ga", "Ga", "Ga", "Ga", "Ga", "Ga", "N", "N", "N", "N", "N", "N", "N", "Ga", "Ga", "Ga", "Ga", "Ga", "Ga", "Ga", "N", "N", "N", "N", "N", "N", "N", "Ga", "Ga", "Ga", "Ga", "Ga", "Ga", "Ga", "Ni", "Ni", "Ni", "Ni", "Ni", "Ni", "Ge", "Ge", "Ge", "Ni", "Ni", "Ni", "Ni", "Ni", "Ni", "Ni", "Ni", "Ni", "Ge", "Ge", "Ge", "Ni", "Ni", "Ni", "Ge", "Ge", "Ge", "Ni", "Ni", "Ni", "Ni", "Ni", "Ni", "Ni", "Ni", "Ni", "Ge", "Ge", "Ge", "Ni", "Ni", "Ni", "Ni", "Ni", "Ni", "Ni", "Ni", "Ni", "Ge", "Ge", "Ge", "Ni", "Ni", "Ni", "Ni", "Ni", "Ni", "Ni", "Ni", "Ni"], "cartesian_positions_angstrom": [[-5.486, 3.81, -14.718], [-6.307, -4.989, -14.742], [-7.06, -0.882, -14.697], [-5.514, -2.683, -14.613], [-2.246, 6.444, -14.558], [-3.901, 1.853, -14.535], [-3.039, -2.212, -14.59], [-3.087, 4.155, -14.557], [-1.495, 2.375, -14.556], [-2.289, 0.08, -14.513], [-6.261, 1.467, -14.512], [-4.699, -0.429, -14.196], [-6.629, 3.212, -12.79], [-4.364, 3.203, -12.584], [-2.224, 7.729, -12.592], [-4.28, -2.872, -12.585], [-1.782, 3.493, -12.535], [-6.814, -0.033, -12.535], [-3.058, -0.705, -12.488], [-3.3, 5.465, -12.46], [-1.596, 2.812, -10.721], [-4.749, 2.765, -10.695], [-4.771, -2.768, -10.7], [-0.018, -0.015, -10.693], [-3.202, -0.052, -10.694], [-6.412, 0.001, -10.659], [-3.186, 5.531, -10.553], [-6.37, -3.68, -10.141], [-3.188, 1.83, -10.128], [-6.359, 1.833, -10.085], [-4.847, -0.942, -10.074], [-4.788, 4.594, -10.033], [-1.575, -0.928, -9.98], [-1.592, 4.646, -9.956], [-6.383, -3.68, -8.146], [-3.179, 1.828, -8.144], [-6.372, 1.844, -8.108], [-4.789, -0.921, -8.104], [-4.789, 4.599, -8.07], [-1.597, 4.597, -8.028], [-1.594, -0.915, -8.046], [-4.796, -2.763, -7.474], [-4.773, 2.753, -7.478], [-6.363, -5.509, -7.469], [-1.593, 2.74, -7.468], [-3.2, 0.002, -7.463], [-6.37, 0.008, -7.451], [-3.201, 5.519, -7.433], [-4.789, -2.761, -5.511], [-6.375, 0.002, -5.498], [-3.192, 0.001, -5.506], [-4.777, 2.757, -5.514], [0.006, 0.004, -5.509], [-1.595, 2.752, -5.509], [-3.192, 5.523, -5.486], [-6.377, -3.682, -4.871], [-1.594, 4.598, -4.875], [-4.783, -0.922, -4.872], [-6.374, 1.843, -4.873], [-1.592, -0.916, -4.875], [-3.189, 1.839, -4.87], [-4.788, 4.599, -4.875], [-6.377, -3.682, -2.917], [-1.594, 4.602, -2.917], [-4.783, -0.92, -2.917], [-6.377, 1.841, -2.917], [-1.594, -0.92, -2.917], [-3.188, 1.841, -2.917], [-4.783, 4.602, -2.917], [-4.783, -2.761, -2.277], [-6.377, 0.0, -2.277], [-3.188, 0.0, -2.277], [-4.783, 2.761, -2.277], [0.0, 0.0, -2.277], [-1.594, 2.761, -2.277], [-3.188, 5.522, -2.277], [-4.783, -2.761, -0.32], [-6.377, 0.0, -0.32], [-3.188, 0.0, -0.32], [-4.783, 2.761, -0.32], [0.0, 0.0, -0.32], [-1.594, 2.761, -0.32], [-3.188, 5.522, -0.32], [-6.377, -3.682, 0.32], [-1.594, 4.602, 0.32], [-4.783, -0.92, 0.32], [-6.377, 1.841, 0.32], [-1.594, -0.92, 0.32], [-3.188, 1.841, 0.32], [-4.783, 4.602, 0.32], [-6.377, -3.682, 2.277], [-1.594, 4.602, 2.277], [-4.783, -0.92, 2.277], [-6.377, 1.841, 2.277], [-1.594, -0.92, 2.277], [-3.188, 1.841, 2.277], [-4.783, 4.602, 2.277], [-4.783, -2.761, 2.917], [-6.377, 0.0, 2.917], [-3.188, 0.0, 2.917], [-4.783, 2.761, 2.917], [0.0, 0.0, 2.917], [-1.594, 2.761, 2.917], [-3.188, 5.522, 2.917], [-4.784, -2.766, 4.87], [-6.382, -0.0, 4.873], [-3.187, -0.004, 4.873], [-4.782, 2.764, 4.872], [-0.004, 0.002, 4.869], [-1.592, 2.762, 4.87], [-3.19, 5.522, 4.868], [-6.378, -3.682, 5.515], [-1.603, 4.6, 5.512], [-4.786, -0.926, 5.5], [-6.381, 1.845, 5.501], [-1.59, -0.927, 5.512], [-3.184, 1.841, 5.501], [-4.781, 4.608, 5.513], [-6.38, -3.683, 7.47], [-4.792, -0.93, 7.45], [-3.18, 1.839, 7.451], [-1.61, 4.6, 7.467], [-4.78, 4.613, 7.468], [-6.383, 1.851, 7.452], [-1.588, -0.932, 7.467], [-3.19, -0.01, 8.06], [-6.388, 0.004, 8.061], [-4.777, 2.765, 8.065], [-4.786, -2.769, 8.117], [-1.59, 2.763, 8.118], [-0.007, 0.003, 8.12], [-3.191, 5.521, 8.157], [-3.203, -0.026, 10.003], [-6.396, 0.021, 10.004], [-4.759, 2.762, 10.01], [-1.599, 2.755, 10.078], [-4.791, -2.757, 10.078], [0.002, -0.0, 10.082], [-3.192, 5.52, 10.126], [-4.821, -0.889, 10.647], [-3.199, 1.792, 10.654], [-6.336, 1.853, 10.656], [-1.62, -0.894, 10.804], [-4.804, 4.569, 10.808], [-1.56, 4.605, 10.806], [-6.381, -3.681, 10.82], [-3.463, 0.52, 12.941], [-5.851, -0.007, 12.938], [-5.112, 2.324, 12.953], [-6.691, -2.275, 12.991], [-1.078, 0.919, 12.999], [-5.062, -4.1, 12.994], [-2.7, 2.804, 13.181], [-7.474, 1.838, 13.184], [-4.249, -1.813, 13.179], [-1.889, 5.067, 13.156], [-1.868, -1.351, 13.163], [-4.292, 4.635, 13.164], [-4.524, -0.421, 15.142], [-6.118, 1.38, 15.143], [-3.759, 1.859, 15.144], [-1.343, 2.316, 15.155], [-6.127, -5.036, 15.165], [-5.341, -2.743, 15.154], [-6.914, -0.904, 15.156], [-2.148, 0.035, 15.168], [-5.346, 3.691, 15.164], [-2.932, -2.272, 15.232], [-2.145, 6.452, 15.233], [-2.954, 4.168, 15.228], [-4.8, 0.94, 17.273], [-6.399, -3.661, 17.277], [-3.208, 5.547, 17.295], [-2.409, 1.402, 17.241], [-3.212, -0.892, 17.264], [-0.817, -0.427, 17.266], [-4.021, -3.209, 17.25], [-6.4, 2.779, 17.244], [-4.014, 3.228, 17.245], [-7.183, 0.483, 17.255], [-1.606, 3.701, 17.249], [-5.598, -1.358, 17.224], [-7.459, 1.86, 19.352], [-2.674, 2.782, 19.317], [-4.277, -1.822, 19.327], [-5.071, 2.32, 19.331], [-5.862, 0.021, 19.318], [-3.463, 0.48, 19.336], [-6.662, -2.277, 19.327], [-1.079, 0.937, 19.364], [-5.076, -4.131, 19.352], [-1.87, -1.352, 19.349], [-4.279, 4.619, 19.3], [-1.871, 5.093, 19.332], [-2.138, 0.03, 21.472], [-5.357, 3.712, 21.396], [-6.912, -0.872, 21.405], [-6.15, -5.051, 21.502], [-2.161, 6.481, 21.467], [-6.122, 1.42, 21.42], [-2.949, 4.172, 21.341], [-3.727, 1.84, 21.391], [-1.353, 2.324, 21.42], [-4.556, -0.45, 21.386], [-5.359, -2.752, 21.43], [-2.958, -2.294, 21.365]]}}], "notes_on_the_results": {"notes": ["the search could add or remove atoms at the chemical potentials given, as if from a reservoir, and the interface energy includes what that gained; had the two crystals been their only source, with pure elements left over, the same cells would give 1.96 J/m², or less if those elements reacted in turn"]}, "run_times": ["structure search with the learned potential PET-MAD, 2 runs (206 to 222 atoms): 640 to 720 s each on 16 vCPUs (Intel Xeon).", "r²SCAN relaxation in our DFT code (206 atoms): 239 s on 16 vCPUs (AMD EPYC).", "r²SCAN single point in our DFT code (206 atoms): 977 s on 60 vCPUs (Intel Xeon)."]}